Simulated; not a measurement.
{"formula": "NaYGeO4", "space_group": "Pnma", "property": "lattice thermal conductivity", "of": {"temperature_K": 600}, "method": {"name": "the phonons' Boltzmann equation with three-phonon, four-phonon and isotope scattering, and wave-like tunnelling between branches, on forces from r²SCAN", "program": "The DFT code, phono3py 4.13 and FourPhonon 1.3, with our own scripts for the force constants", "known_error": "In our test of r²SCAN near 300 K on 7 crystals with such strongly damped phonons, it was typically a factor of 1.4 from the measured value, and mostly too low."}, "notes": ["The crystal is taken as perfectly ordered, and any mixing of its elements on one kind of site, as in a solid solution, would usually lower the conductivity, and greatly if their masses differ widely.", "The conductivity is a mean over directions, for the perfect lattice as it is at 0 K, whether or not that survives to this temperature.", "The force constants were fitted to the forces in 50 randomly displaced supercells, with Born charges found by perturbation theory with r²SCAN.", "The strongest bonds set the cubic forces' share, which says little of a loosely held atom.", "The carriers' medians are weighted by the heat that each mode carries, and that of the free path needn't be the product of the other two. These medians follow whichever modes still carry the heat, so more scattering can raise them.", "Branches are counted from the lowest at each wavevector.", "The phonons' mesh has 189 wavevectors, and a listed mode's share of the heat is that of all its equivalent wavevectors together. The modes nearest Γ also stand for the longer waves that the mesh misses, so their shares, and those of the lowest frequencies, depend on the mesh.", "Tunnelling between branches is in the conductivity, and is left out of the shares of the heat and of the medians.", "An element's sites are numbered in the order in which the structure lists them.", "Wavevectors q are in the reciprocal axes of the conventional cell.", "The remaining notes are on the crystal's structure and ground state.", "The gap in r²SCAN is typically 20 to 30% too narrow, by our tests."], "caution": "Some of these results are doubtful; see the notes after them.", "structure": {"cell": {"a": 11.407, "b": 6.445, "c": 5.262}, "sites": [["Na", "4a", 0, 0, 0], ["Y", "4c", 0.2226, 0.25, 0.4979], ["Ge", "4c", 0.4037, 0.25, 0.0569], ["O", "4c", 0.0461, 0.25, 0.3226], ["O", "4c", 0.3906, 0.25, 0.7297], ["O", "8d", 0.1726, 0.5423, 0.7098]], "relaxed_in": "r²SCAN", "starting_structure": "a calculated one from the Materials Project"}, "values": {"conductivity_W_per_m_K": 2.6, "conductivity_by_axis_W_per_m_K": {"a": 2.3, "b": 3.1, "c": 2.5}, "isotopically_pure_conductivity_W_per_m_K": 2.7, "conductivity_in_100_nm_grains_W_per_m_K": 2.2, "conductivity_by_axis_within_one_100_nm_grain_W_per_m_K": {"a": 2.0, "b": 2.6, "c": 2.1}, "frequency_below_which_heat_is_carried_in_100_nm_grains_cm-1": {"50%": 77, "90%": 219}, "percent_of_heat_by_the_lowest_three_branches_in_100_nm_grains": 58, "lattice_thermal_diffusivity_mm2_per_s": 0.95, "isochoric_heat_capacity_MJ_per_m3_K": 2.78, "heat_carriers": {"median_free_path_nm": 13, "median_speed_km_per_s": 3.0, "median_lifetime_ps": 4.1, "percent_of_heat_capacity_that_carries_half_the_heat": 0.95}, "frequency_below_which_heat_is_carried_cm-1": {"50%": 64, "90%": 172}, "percent_of_heat_by_frequency_cm-1": {"0 to 50": 38, "50 to 100": 37, "100 to 150": 13, "150 to 200": 3, "200 to 250": 2, "250 to 300": 1, "300 to 350": 1, "350 to 400": 1, "over 400": 5}, "percent_of_heat_by_branch": {"1": 27, "2": 25, "3": 13, "4": 6, "5": 5, "6": 2, "7 to 84": 21}, "modes_that_carry_the_most_heat": [{"branch": 1, "at": "q = (0, 1/7, 1/9)", "equivalent_wavevectors": 4, "frequency_cm-1": 34, "speed_km_per_s": 3.3, "lifetime_ps": 31, "percent_of_heat": 5.1}, {"branch": 3, "at": "q = (0, 1/7, 0)", "equivalent_wavevectors": 2, "frequency_cm-1": 44, "speed_km_per_s": 5.7, "lifetime_ps": 13, "percent_of_heat": 3.6}, {"branch": 2, "at": "q = (1/3, 0, 1/9)", "equivalent_wavevectors": 4, "frequency_cm-1": 40, "speed_km_per_s": 3.2, "lifetime_ps": 17, "percent_of_heat": 3.4}, {"branch": 1, "at": "q = (1/3, 1/7, 0)", "equivalent_wavevectors": 4, "frequency_cm-1": 40, "speed_km_per_s": 3.2, "lifetime_ps": 16, "percent_of_heat": 3.1}, {"branch": 3, "at": "q = (0, 0, 1/9)", "equivalent_wavevectors": 2, "frequency_cm-1": 43, "speed_km_per_s": 6.0, "lifetime_ps": 10, "percent_of_heat": 3.0}, {"branch": 1, "at": "q = (1/3, 1/7, 1/9)", "equivalent_wavevectors": 8, "frequency_cm-1": 46, "speed_km_per_s": 3.1, "lifetime_ps": 8.5, "percent_of_heat": 2.7}, {"branch": 2, "at": "q = (1/3, 1/7, 1/9)", "equivalent_wavevectors": 8, "frequency_cm-1": 47, "speed_km_per_s": 3.2, "lifetime_ps": 8.1, "percent_of_heat": 2.6}, {"branch": 2, "at": "q = (0, 1/7, 0)", "equivalent_wavevectors": 2, "frequency_cm-1": 25, "speed_km_per_s": 3.4, "lifetime_ps": 21, "percent_of_heat": 2.1}], "heat_capacity_weighted_anharmonic_linewidth_percent_of_frequency": 4.5, "cubic_forces_at_classical_thermal_displacements_percent_of_harmonic": 22, "four_phonon_percent_of_heat_carrying_phonons_scattering": 11, "tunnelling_percent_of_conductivity": 20}, "ground_state": {"method": "r²SCAN", "program": "dft", "energy_above_hull_meV_per_atom": 0, "magnetic_order": "none"}, "notes_on_the_results": {"notes": ["The conductivity would be 11% higher without four-phonon scattering, and unchanged in the relaxation-time approximation.", "Our own correction for the longest sound waves, which phono3py's mesh samples poorly, gives 12% of the conductivity.", "The grains' walls are taken to scatter every phonon. The conductivity in grains includes 0.52 W/(m K) of tunnelling, which was calculated again with the walls' scattering added to the modes' widths. The values by axis within one grain include tunnelling.", "Tunnelling isn't calculated again for the mean values without four-phonon scattering and with one isotope of each element, but is held at 0.52 W/(m K).", "By the fitted force constants, the lowest optical mode at Γ is 76 cm⁻¹, moving the atoms mostly along b, with 58% of its kinetic energy on Y, 25% on Ge and 16% on O (15% on O3); and the lowest mode of the waves that double the cell, at q = (1/2, 0, 0), is 47 cm⁻¹, moving the atoms mostly along b, with 40% of its kinetic energy on Y, 29% on Ge and 23% on O (13% on O3). A mode can be low because its atoms are heavy, so these shares needn't show which atom is held most loosely.", "At 600 K its phonons are strongly damped. Heat then also shifts their frequencies, which is left out, and can change the value by a third or more.", "A separate calculation of its harmonic spectrum, by frozen waves, found no imaginary mode at its own wavevectors."]}, "run_times": {"this_property": ["Drawing of randomly displaced supercells: 2 s on 4 vCPUs (AMD EPYC).", "r²SCAN single point, 50 runs: from 8 s (140 atoms, 1 k-point) to 34 s (140 atoms, 6 k-points) on 16 vCPUs (AMD EPYC), summing to 13 min.", "r²SCAN single point, 4 runs (84 atoms, 2 k-points): 22 to 23 s each on 4 vCPUs (AMD EPYC), summing to 89 s.", "r²SCAN DFPT permittivity and Born charges with their ground state (28 atoms, 24 k-points, further k-points of its own for the field's response): 21 s on 16 vCPUs (AMD EPYC).", "phono3py and FourPhonon, phonon Boltzmann transport with three-phonon scattering and randomly sampled four-phonon processes, after a fit of force constants to given forces (28 atoms, 189 three-phonon q-points): 9.1 min on 16 vCPUs (AMD EPYC).", "Together these used 6.0 vCPU-hours."]}}